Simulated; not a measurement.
{"material": "amorphous SiO₂/largely crystalline HfO₂ with an oxide layer of 75% Ra and 25% Y", "family": "dipole layers between amorphous silica and largely crystalline hafnia", "design": {"dopant": "Ra", "codopant": "Y", "share": 25}, "added_cations_1e14_per_cm2": {"Ra": 5.44, "Y": 1.81}, "method": "Learned potentials made this structure. NEP89 quenched the two films, and PET-MAD relaxed them, and then, with every mass set to 25 u, melted the middle of the stack at 5000 K, held it at 3200 K for 4.5 ps, cooled it to 1400 K in 9 ps and then to 100 K, and relaxed it. r²SCAN at 500 eV (PAW, Γ point, dipole correction) then relaxed it for up to 12 steps, towards 0.12 eV/Å. Atoms tagged 0 stayed where the potentials put them, and those tagged 2 moved as one body. The undoped stacks' and crystalline oxides' values were calculated beforehand in the DFT code, with the same PAW files. A threshold shift is the vacuum step of a blank, which is the same stack with a layer of HfO₂, less this stack's.", "check_against_measurements": "This method missed its check: for six elements, differences between mean shifts were 0.32 V off, where 0.25 was allowed and predicting no change gives 0.44. That supports a large change's direction, and not its size. The other quantities are unchecked. No measured shift was compared for Ra. Measured with Y alone, in other stacks: −0.14 V for 0.1 nm of its oxide, and −0.22 V for 0.7 nm (Zheng et al., IEEE Transactions on Electron Devices, 2022).", "limits": "There is no silicon channel, gate metal or fixed charge, and the layer was put at the interface by hand. The potentials have no explicit long-range electrostatics. PET-MAD's energies favour large dipoles more than r²SCAN's do, so it probably exaggerates differences between layers. The slab's free faces can set its gap. The melt's height is fixed by an assumed volume for each oxide, which the added thickness mostly repeats.", "note": "This is one small glass. Its step scatters from glass to glass by 0.6 to 1.2 V, depending on the layer, so only the mean of many is a prediction. A state's shares are as the DFT code divides it among the atoms, and another division would give other shares.", "zero_of_the_shifts": "The blank only adds HfO₂ to HfO₂, which should shift nothing, yet its vacuum step lies 0.26 ± 0.05 V from that of the stack with no layer, for an unknown cause. So the zero of these shifts is unsure by about that much, and those from the blank were mostly more negative than the measured ones.", "threshold_shift_of_all_cells_V": {"mean": -0.952, "standard_error": 0.089, "cells": 128, "mean_from_the_stack_with_no_layer": -0.687}, "r2SCAN": {"vacuum_step_hafnia_less_silica_eV": 0.746, "slab_gap_eV": 3.217, "highest_filled_state_shares": {"O": 0.92, "Si": 0.0, "Hf": 0.03, "Y": 0.03, "Ra": 0.02}, "lowest_empty_state_shares": {"O": 0.68, "Si": 0.3, "Hf": 0.0, "Y": 0.01, "Ra": 0.01}, "threshold_shift_V": -2.111, "largest_force_left_eV_per_angstrom": 0.181, "dopants": {"Ra": {"effective_coordination_number": 5.58, "oxygen_bond_angstrom": 2.77, "share_of_its_oxygens_on_Si": 0.27, "share_of_its_oxygens_on_Hf": 0.77}, "Y": {"effective_coordination_number": 4.7, "oxygen_bond_angstrom": 2.196, "share_of_its_oxygens_on_Si": 0.3, "share_of_its_oxygens_on_Hf": 0.8}}, "Si_O_Si_bridges": 43, "oxygens_on_one_Si": 9, "O_O_bonds": 0}, "structure_from_the_learned_potentials": {"cell_angstrom": [10.5, 10.5, 30.0], "elements": "O O O O O Si Si O Si Si Si Si O O O O O O Si O O O Si O Si Si O Si Si O O O O O O Si O O O O Si O O O O Si Si Si O O O Si Si Si O O O O O O O Si O O O Si O O Si Si O O Hf O O O Hf Hf O O O O Hf O O Hf O O Hf O Hf O O O Hf O O O O O Hf Hf O O O O O O O Hf O O O O O O O Hf Hf Hf Hf O O O O O Hf O O Hf Hf O O Hf Hf O O Hf Hf O Hf Hf O O Y O O Ra Ra O Ra O Y Ra Ra O O O O Ra O", "tags": "00011101110100101100001110110011101000110001010010101100001001111000111112211211212111211122221112222112222221121112112221112222221211211211122111111111111111111", "positions_angstrom": [[0.65, 7.372, 8.694], [7.923, 1.244, 8.922], [8.606, 9.774, 5.91], [0.877, 1.518, 11.293], [2.811, 8.335, 9.234], [7.56, 7.085, 10.083], [7.054, 9.508, 6.352], [6.619, 8.152, 10.77], [7.964, 2.842, 9.246], [7.539, 4.16, 11.134], [3.577, 5.791, 7.284], [4.489, 6.406, 13.933], [9.646, 9.429, 8.217], [1.666, 3.479, 5.358], [7.611, 5.744, 11.021], [0.365, 2.667, 7.456], [1.024, 5.912, 13.562], [1.847, 6.454, 10.996], [6.63, 6.561, 7.088], [2.725, 1.775, 6.979], [2.504, 6.864, 6.685], [7.392, 6.573, 8.532], [2.18, 2.436, 11.793], [5.154, 0.529, 12.45], [5.568, 1.082, 13.946], [6.426, 0.661, 8.66], [5.534, 0.577, 9.973], [0.15, 0.1, 11.644], [10.016, 9.482, 6.649], [9.395, 3.806, 5.585], [8.89, 3.359, 10.528], [0.778, 9.366, 10.525], [3.553, 5.592, 12.844], [0.58, 0.2, 6.466], [2.544, 1.836, 13.229], [1.262, 1.297, 7.469], [8.175, 3.65, 7.898], [7.003, 2.709, 5.658], [6.591, 3.405, 10.018], [5.092, 7.778, 13.387], [0.353, 3.848, 6.309], [1.536, 0.612, 8.897], [5.041, 6.431, 7.376], [3.21, 10.242, 10.833], [3.737, 4.37, 6.539], [6.512, 3.923, 14.127], [5.783, 1.675, 5.968], [3.136, 2.977, 5.974], [0.149, 10.276, 13.163], [4.432, 2.27, 5.241], [1.711, 3.97, 11.828], [7.929, 3.869, 6.311], [2.105, 6.815, 9.469], [2.194, 9.778, 9.693], [6.676, 9.743, 7.925], [6.801, 7.912, 6.182], [5.627, 1.62, 7.602], [6.175, 0.134, 5.526], [5.36, 2.707, 14.067], [0.434, 5.36, 6.926], [0.163, 8.031, 6.232], [9.679, 9.137, 9.79], [9.073, 7.738, 10.209], [7.268, 3.724, 12.66], [3.802, 6.588, 15.364], [0.928, 6.899, 7.138], [2.892, 5.455, 8.716], [7.207, 5.324, 6.201], [4.38, 0.844, 11.042], [1.982, 5.525, 12.37], [9.209, 10.334, 10.852], [3.564, 2.24, 10.923], [1.475, 2.872, 20.603], [1.43, 0.181, 22.746], [10.174, 8.286, 24.757], [8.734, 9.226, 20.118], [8.166, 5.294, 20.502], [3.177, 1.597, 23.23], [3.003, 1.575, 21.191], [1.139, 3.076, 15.331], [6.678, 0.228, 24.701], [1.021, 9.136, 19.388], [10.175, 6.846, 23.233], [6.45, 4.175, 20.891], [7.987, 8.448, 14.501], [8.66, 0.592, 20.579], [4.925, 7.96, 22.943], [8.342, 6.624, 18.97], [3.273, 2.717, 18.157], [2.706, 1.153, 16.683], [4.926, 9.434, 24.332], [8.437, 5.432, 22.747], [3.176, 0.228, 24.703], [8.423, 7.958, 22.945], [1.845, 10.488, 20.61], [1.22, 6.705, 18.756], [6.604, 6.639, 21.102], [6.672, 8.286, 24.759], [4.926, 2.712, 22.94], [6.678, 5.477, 24.702], [4.926, 4.183, 24.33], [2.905, 7.898, 19.103], [3.33, 8.862, 17.38], [10.179, 5.477, 24.707], [3.176, 5.478, 24.704], [3.177, 8.288, 24.757], [8.437, 0.18, 22.747], [1.428, 5.43, 22.748], [10.178, 0.226, 24.704], [2.934, 2.353, 15.121], [10.463, 1.36, 21.08], [8.426, 2.709, 22.944], [4.68, 3.922, 18.971], [9.424, 8.595, 17.133], [1.71, 1.427, 19.136], [1.426, 7.959, 22.946], [8.226, 1.262, 18.81], [4.503, 10.377, 16.957], [3.175, 6.848, 23.232], [6.674, 6.848, 23.233], [1.426, 9.433, 24.332], [10.137, 6.803, 21.007], [6.841, 1.264, 21.091], [1.734, 3.915, 18.756], [4.931, 0.185, 22.746], [10.178, 3.036, 24.754], [8.427, 9.432, 24.332], [6.674, 3.038, 24.756], [1.429, 2.709, 22.943], [1.429, 4.182, 24.332], [9.812, 7.958, 19.052], [3.178, 3.037, 24.756], [7.929, 4.103, 18.828], [4.735, 5.26, 20.598], [6.675, 1.599, 23.231], [10.36, 4.176, 20.624], [2.88, 4.289, 20.963], [8.43, 4.182, 24.331], [1.27, 5.684, 20.544], [2.996, 6.825, 21.018], [8.081, 9.681, 15.975], [10.178, 1.596, 23.23], [4.927, 5.433, 22.746], [6.308, 9.564, 16.952], [6.443, 2.59, 19.381], [9.427, 0.649, 15.791], [4.445, 0.571, 15.001], [1.014, 9.604, 15.577], [9.595, 2.436, 13.808], [4.813, 1.256, 18.344], [5.963, 9.084, 20.461], [4.575, 6.716, 19.028], [6.714, 8.91, 12.812], [9.786, 2.827, 17.585], [1.668, 5.574, 16.083], [5.772, 5.348, 14.19], [3.657, 3.673, 16.411], [3.458, 9.436, 20.235], [7.585, 3.728, 15.274], [6.311, 6.031, 17.063], [6.992, 0.418, 14.204]]}, "structure_after_r2SCAN": {"cell_angstrom": [10.5, 10.5, 30.0], "elements": "O O O O O Si Si O Si Si Si Si O O O O O O Si O O O Si O Si Si O Si Si O O O O O O Si O O O O Si O O O O Si Si Si O O O Si Si Si O O O O O O O Si O O O Si O O Si Si O O Hf O O O Hf Hf O O O O Hf O O Hf O O Hf O Hf O O O Hf O O O O O Hf Hf O O O O O O O Hf O O O O O O O Hf Hf Hf Hf O O O O O Hf O O Hf Hf O O Hf Hf O O Hf Hf O Hf Hf O O Y O O Ra Ra O Ra O Y Ra Ra O O O O Ra O", "tags": "00011101110100101100001110110011101000110001010010101100001001111000111112211211212111211122221112222112222221121112112221112222221211211211122111111111111111111", "positions_angstrom": [[0.65, 7.372, 8.694], [7.923, 1.244, 8.922], [8.606, 9.774, 5.91], [0.843, 1.535, 11.212], [2.807, 8.346, 9.16], [7.515, 7.101, 10.095], [7.054, 9.508, 6.352], [6.529, 8.145, 10.754], [7.919, 2.855, 9.258], [7.401, 4.174, 11.132], [3.577, 5.791, 7.284], [4.151, 6.214, 13.972], [9.646, 9.429, 8.217], [1.666, 3.479, 5.358], [7.554, 5.75, 11.006], [0.365, 2.667, 7.456], [0.818, 5.86, 13.421], [1.828, 6.562, 10.984], [6.63, 6.561, 7.088], [2.725, 1.775, 6.979], [2.504, 6.864, 6.685], [7.392, 6.573, 8.532], [2.096, 2.553, 11.638], [4.945, 0.594, 12.422], [5.098, 1.012, 14.023], [6.426, 0.661, 8.66], [5.517, 0.61, 9.966], [0.197, 0.121, 11.632], [10.016, 9.482, 6.649], [9.395, 3.806, 5.585], [8.771, 3.349, 10.582], [0.779, 9.35, 10.51], [3.372, 5.426, 12.766], [0.58, 0.2, 6.466], [2.544, 2.118, 13.091], [1.262, 1.297, 7.469], [8.175, 3.65, 7.898], [7.003, 2.709, 5.658], [6.514, 3.449, 9.931], [4.659, 7.654, 13.459], [0.353, 3.848, 6.309], [1.536, 0.612, 8.897], [5.041, 6.431, 7.376], [3.198, 10.227, 10.79], [3.737, 4.37, 6.539], [6.285, 3.881, 14.123], [5.783, 1.675, 5.968], [3.136, 2.977, 5.974], [0.24, 10.307, 13.155], [4.432, 2.27, 5.241], [1.56, 4.049, 11.487], [7.929, 3.869, 6.311], [2.111, 6.832, 9.465], [2.182, 9.763, 9.669], [6.676, 9.743, 7.925], [6.801, 7.912, 6.182], [5.627, 1.62, 7.602], [6.175, 0.134, 5.526], [5.241, 2.616, 14.13], [0.434, 5.36, 6.926], [0.163, 8.031, 6.232], [9.671, 9.148, 9.804], [9.023, 7.764, 10.195], [6.994, 3.743, 12.609], [3.392, 6.254, 15.367], [0.928, 6.899, 7.138], [2.892, 5.455, 8.716], [7.207, 5.324, 6.201], [4.296, 0.906, 10.979], [1.817, 5.489, 12.274], [9.243, 10.36, 10.85], [3.456, 2.263, 10.727], [0.462, 2.657, 20.382], [0.399, 0.02, 22.766], [9.143, 8.125, 24.776], [7.759, 9.102, 20.084], [7.109, 5.13, 20.511], [2.146, 1.437, 23.25], [1.947, 1.435, 21.204], [0.308, 2.764, 15.077], [5.647, 0.067, 24.721], [0.087, 8.819, 19.53], [9.144, 6.685, 23.253], [5.409, 3.972, 20.88], [7.675, 8.338, 14.425], [7.684, 0.464, 20.547], [3.894, 7.8, 22.963], [7.34, 6.491, 19.039], [2.354, 2.225, 18.061], [1.847, 0.615, 16.493], [3.895, 9.273, 24.351], [7.406, 5.272, 22.767], [2.145, 0.068, 24.723], [7.392, 7.798, 22.965], [0.917, 10.246, 20.658], [0.286, 6.423, 18.783], [5.592, 6.44, 21.134], [5.641, 8.126, 24.779], [3.895, 2.551, 22.959], [5.647, 5.316, 24.722], [3.896, 4.023, 24.35], [1.955, 7.653, 19.128], [2.479, 8.516, 17.355], [9.148, 5.316, 24.726], [2.146, 5.318, 24.724], [2.146, 8.127, 24.777], [7.406, 0.02, 22.767], [0.398, 5.27, 22.767], [9.148, 0.066, 24.724], [2.041, 1.949, 15.018], [9.477, 1.215, 21.058], [7.396, 2.549, 22.964], [3.572, 3.498, 19.028], [8.587, 8.309, 17.196], [0.831, 1.025, 19.086], [0.395, 7.798, 22.966], [7.271, 1.122, 18.783], [3.7, 10.001, 16.823], [2.144, 6.688, 23.252], [5.643, 6.687, 23.253], [0.396, 9.273, 24.352], [9.078, 6.638, 21.073], [5.861, 1.114, 21.09], [0.783, 3.409, 18.446], [3.9, 0.024, 22.766], [9.147, 2.876, 24.774], [7.396, 9.272, 24.352], [5.644, 2.877, 24.776], [0.398, 2.548, 22.963], [0.398, 4.022, 24.352], [8.842, 7.769, 19.126], [2.148, 2.876, 24.776], [6.867, 3.976, 18.806], [3.68, 4.999, 20.587], [5.645, 1.439, 23.251], [9.413, 4.013, 20.471], [1.762, 4.13, 20.835], [7.399, 4.022, 24.351], [0.233, 5.558, 20.658], [2.01, 6.642, 21.067], [7.384, 9.439, 16.013], [9.147, 1.435, 23.25], [3.897, 5.273, 22.765], [5.506, 9.179, 16.811], [5.466, 2.389, 19.346], [8.75, 0.341, 15.867], [3.872, 0.49, 14.94], [0.221, 9.047, 15.603], [8.854, 1.849, 13.722], [3.971, 0.826, 18.237], [5.005, 8.934, 20.55], [3.576, 6.389, 19.051], [6.283, 8.76, 12.874], [8.802, 2.699, 17.418], [1.108, 5.257, 16.055], [5.523, 5.286, 14.227], [2.817, 3.167, 16.302], [2.52, 9.224, 20.219], [7.404, 3.674, 15.218], [5.514, 5.93, 17.151], [6.423, 0.164, 14.345]]}, "run_times": ["melt and quench of 2 cells with the learned potential PET-MAD, 64 runs (161 atoms): 4,298 to 8,013 s each on 4 vCPUs (AMD EPYC).", "r²SCAN relaxation, 128 runs (161 atoms): 317 to 2,439 s each on 16 vCPUs (AMD EPYC, Intel Xeon).", "HSE06 single point, 4 runs (161 atoms): 705 to 939 s each on 16 vCPUs (AMD EPYC, Intel Xeon)."]}